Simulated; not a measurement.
{"formula": "BaFe2Ga3", "space_group": "Cmcm", "property": "relaxed structure and formation energy", "method": {"name": "r²SCAN", "program": "dft", "known_error": "On magnetic metals in our tests, it missed measured formation enthalpies by 0.08 eV per atom and volumes by 2% on average. Its competing phases and elements may have used any of our builds. Put on one zero, their energies agreed within 0.13 meV per atom in nine of ten, but about one magnetic run in fifty ended in another state."}, "notes": ["A learned potential took the relaxation's first steps, and DFT finished it. No distortion of lower symmetry was looked for, except any that an order of spins or orbitals brings, so the crystal may be unstable against one.", "The hull is built from a list of measured and predicted phases of these elements, in the same method. Most of those were relaxed by a learned potential and then loosely by DFT, which in a few left the potential's cell as it was.", "In our tests the cohesive energies of 22 transition metals missed by 0.4 eV per atom on average, and a compound carries its elements' errors in proportion.", "The states at the Fermi level are averaged over about 0.1 eV.", "A label such as Ga1 counts that element's sites, in the structure's order.", "The formation energy is relative to bcc Ba, ferromagnetic bcc Fe and α-Ga.", "Our list of phases has no other structure of this formula, so none was compared.", "r²SCAN puts the magnetic metals Cr, Fe and Co too low in energy beside many of their compounds, so one that has been made can seem unstable, most of all where that element is among its competing phases. In our tests, the formation energies of CoSb, Co₂P, Zr₂Co, HfCo₂, FeGe, FeSi and Cr₃Si lay about 0.1 to 0.2 eV per atom above measured ones, but those of Pt's alloys with Cr or Fe (CrPt₃, FePt, FePt₃ and Fe₃Pt) lay about as far below.", "r²SCAN can give a metal moments that are too large, or that the real one lacks, and can choose the wrong order."], "structure": {"cell": {"a": 10.845, "b": 8.279, "c": 5.098}, "sites": [["Ba", "4c", 0, 0.1557, 0.25], ["Fe", "8e", 0.3011, 0, 0], ["Ga", "4c", 0, 0.5618, 0.25], ["Ga", "8g", 0.2053, 0.7689, 0.25]], "relaxed_in": "r²SCAN", "before_relaxation": {"source": "a calculated one from the Alexandria database", "space_group": "Cmcm", "cell": {"a": 10.855, "b": 8.166, "c": 5.119}, "sites": [["Ba", "4c", 0, 0.1528, 0.25], ["Fe", "8e", 0.3027, 0, 0], ["Ga", "4c", 0, 0.5568, 0.25], ["Ga", "8g", 0.2063, 0.7713, 0.25]]}}, "values": {"formation_energy_eV_per_atom": -0.257, "energy_above_hull_meV_per_atom": 111, "cohesive_energy_eV_per_atom": 3.57, "band_gap_eV": 0.0, "states_at_fermi_level_per_eV_per_atom": 0.55, "unenhanced_sommerfeld_coefficient_mJ_per_K2_per_mol_of_atoms": 1.29, "density_g_per_cm3": 6.65, "volume_Å3_per_atom": 19.07, "magnetic_order": "antiferromagnetic", "kind_of_order_is_decided_in_this_method": true, "net_moment_μB_per_formula_unit": 0.0, "dimensions_of_bonding": 3, "is_polar": false, "nearest_neighbours_Å": {"Fe–Ga": 2.52, "Ba–Ga": 3.33}, "neighbours": {"Ba": "11 Ga (9 at 3.33 to 3.46 and 2 at 3.90 Å), 2 Ba at 3.63 Å and 8 Fe (4 at 3.74 and 4 at 3.79 Å)", "Fe": "6 Ga (2 at 2.52, 2 at 2.56 and 2 at 2.57 Å), 2 Fe at 2.55 Å and 4 Ba (2 at 3.74 and 2 at 3.79 Å)", "Ga1": "4 Fe at 2.56 Å, 4 Ga (2 at 2.75 and 2 at 2.81 Å) and 3 Ba (1 at 3.36 and 2 at 3.46 Å)", "Ga2": "4 Fe (2 at 2.52 and 2 at 2.57 Å), 3 Ga (2 at 2.74 and 1 at 2.81 Å) and 4 Ba (1 at 3.33, 2 at 3.44 and 1 at 3.90 Å)"}, "lowest_mixture_of_other_formulas": [{"formula": "Fe3Ga", "space_group": "Pm-3m", "share_of_atoms": 0.444, "formation_energy_eV_per_atom": -0.126, "structure_is_from": "the Materials Project"}, {"formula": "BaGa2", "space_group": "P6/mmm", "share_of_atoms": 0.417, "formation_energy_eV_per_atom": -0.577, "structure_is_from": "the Materials Project"}, {"formula": "BaGa4", "space_group": "I4/mmm", "share_of_atoms": 0.139, "formation_energy_eV_per_atom": -0.509, "structure_is_from": "the Materials Project"}], "energy_above_that_mixture_meV_per_atom": 111}, "run_times": {"relaxation_and_ground_state": ["The learned potential PET-OMat, first guess at the structure, which DFT may not use (12 atoms): 9 s on 4 vCPUs (AMD EPYC).", "r²SCAN single point, 6 runs (12 atoms): from 7 s (175 k-points, light settings) to 52 s (180 k-points, spin-polarised, light settings) on 4 vCPUs, summing to 3.6 min.", "r²SCAN single point, 19 runs (spin-polarised): from 12 s (24 atoms, 90 k-points, light settings) to 53 s (12 atoms, 360 k-points) on 16 vCPUs, summing to 6.7 min.", "r²SCAN relaxation, 3 runs (spin-polarised): from 27 s (12 atoms, 192 k-points, 6 steps) to 51 s (24 atoms, 100 k-points, 8 steps) on 16 vCPUs (AMD EPYC), summing to 1.8 min.", "r²SCAN single point with band energies (12 atoms, 360 k-points, bands at 180 k-points, spin-polarised): 69 s on 16 vCPUs (AMD EPYC).", "Together these used 2.8 vCPU-hours."]}}